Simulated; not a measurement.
{"film": "amorphous In–Ga–Zn oxide (In:Ga:Zn = 1:4:1)", "defect": "one added H", "method": "Plane-wave PAW DFT in VASP 6.6.1, with the potentials In_d, Ga_d_GW, Zn, O and H, at 450 eV, in a periodic amorphous cell of about 72 metal atoms, made self-consistent at the one k-point (¼, ¼, ¼). Each run begins with a rough one in PBEsol, which in a charged cell gives a BRMIX warning, as it starts from neutral atoms. Every run is a single point at a structure that r²SCAN relaxed in our DFT code, in a cell that a learned potential had quenched. A defect's structure is a minimum from a search about one site. It needn't be the lowest there, nor its charge the stable one. The cell has one defect for about 100 O, and a uniform background cancels any charge. Its O are matched to the perfect film's by the least movement, which also names any vacant site, and a distance from the defect is from the nearest of that site and its H. The O K edge is the absorption of X-rays by one O's 1s electron, in the dipole approximation, as the mean of three polarisations. The cell is made self-consistent, without spin, with a whole 1s electron or half of one taken from that O and from the cell, in the meta-GGA r²SCAN or LAK. With that density held, the empty levels are found at four special k-points. A line's energy is its level, plus the cost in total energy of the whole hole in the same functional, plus one constant for each method, which puts crystalline ZnO's highest peak at 537.6 eV, the median of seven published spectra, which span 1.1 eV. Lines are Gaussians, 1 eV wide at half height, and there are no vibrations or excitations of a second electron. Everything is for 528 to 548 eV. The edge is where the cross-section first reaches 0.25 Mb, the mean energy is weighted by it, and a peak is a maximum that stands out by 3% of the highest. An initial-state shift is the depth of r²SCAN's 1s level with no hole, less the mean in the perfect cell. For that, the levels of the half of the atoms that lie furthest from the defect are aligned with the perfect cell's. The O is the hydroxyl's, or at a vacancy the one within 4 Å whose level the vacancy changes most, up or down. It's compared with the O at the same site of the perfect film. A film's spectrum would be the mean over all its O. The initial-state shifts aren't corrected for the charged defect's periodic images or background. In, Ga and Zn count as bonded to O within 2.65, 2.35 and 2.5 Å, and to H within 2.45, 2.2 and 2.25, and H to O within 1.3.", "film's_making": "The film is modelled by 8 cubic, periodic and stoichiometric cells of 174 atoms, with no surface and no hydrogen of their own. A learned potential cooled each from a melt, at 10 K/ps from 1,900 to 700 K, at no pressure. r²SCAN relaxed the cells to zero pressure, though a cube keeps a shear stress of about 1 GPa, and aged them: it put a vacancy (neutral, and +2) or a proton at each O, or a hydride beside each metal atom, relaxed, undid that and relaxed again, and kept any form that was over 0.04 eV lower with no O–O or metal–metal bond. A wider search can still find lower ones. A sputtered or ALD film isn't made so, and its structure may differ.", "known_errors": "At three sites in r²SCAN with a whole hole, a 3×3×3 mesh in place of the four k-points changed the cross-section by 1% on average, and moved the edge and peaks by at most 0.1 eV, though a faint peak can come or go. No larger cell was tried, and no second code has repeated a spectrum.", "lab_check": "Six measured peaks of crystalline β-Ga₂O₃, In₂O₃ and Mg(OH)₂ were compared with our nearest ones. On the scale that we had fixed beforehand, from the highest peaks of ZnO and MgO, r²SCAN's with a whole hole were 1.0 eV off on average, or 30% of the peaks' spacing, which misses our bar of 15%. That matched different peaks of MgO, so after seeing the spectra we set the scale here on ZnO alone. On it the miss is 0.5 eV (15%) with a whole hole in either functional, which is no fresh test. Half a hole does as well on the oxides, but gives no separate first peak in the hydroxide. The heights weren't checked, and we found no measured spectrum of a film like these or of a defect.", "series": "O K edges: added H atoms in amorphous In–Ga–Zn oxide (In:Ga:Zn = 1:4:1)", "cell": {"name": "cell 7, site 128", "atoms_with_no_defect": "In12 Ga48 Zn12 O102", "side_Å": 12.89, "film's_density_g/cm³": 5.53}, "charge": "+1", "hydrogen_is": "a hydroxyl", "atoms_within_4_Å_of_the_defect_or_described_below,_by_their_numbers_in_this_cell,_xyz_in_Å": "H 174: 0.00 0.00 0.00; O 84: 0.95 0.06 0.15; O 91: -1.09 0.87 -1.86; Ga 21: 1.73 1.66 0.73; Ga 34: 1.59 -1.06 1.65; O 125: -2.28 -0.99 0.47; O 100: 0.38 -2.37 1.05; Ga 46: -2.40 -0.47 -1.35; Ga 31: -1.55 2.30 -0.55; O 86: 0.30 2.84 -0.10; O 117: -1.13 -1.75 -2.07; O 131: -1.67 1.36 2.09; In 11: 0.18 -0.37 -3.00; Ga 39: -1.45 -2.54 1.08; O 128: 0.57 -0.49 3.20; O 121: 2.89 0.31 1.75; O 140: 1.05 2.18 2.46; Ga 40: -0.27 1.16 3.25; O 77: -3.20 1.26 -0.55; O 165: 2.09 0.49 -2.94; Ga 58: -3.29 0.41 1.53", "O": "atom 84", "is": "a hydroxyl's O", "neighbours_(and_how_many_O_each_metal_has)": "Ga at 1.87 Å (5 O), Ga at 1.98 Å (5 O); H at 0.964 Å", "from_the_defect_Å": 0.96, "in_the_perfect_film": "Ga at 1.85 Å (5 O), Ga at 1.93 Å (5 O), In at 2.11 Å (5 O)", "moved_from_there_Å": 0.17, "initial-state_shift_in_r²SCAN_eV": 0.61, "of_which_the_change_from_the_perfect_film_eV": 1.03, "absorption_in_the_perfect_film": {"cross-section_in_Mb_at_every_0.5_eV_from_528_eV": {"r²SCAN, whole hole": "0.00 0.00 0.00 0.00 0.00 0.00 0.03 0.10 0.23 0.37 0.48 0.65 0.84 1.04 1.12 0.96 0.83 0.92 0.95 0.81 0.66 0.56 0.54 0.56 0.56 0.53 0.49 0.46 0.43 0.39 0.38 0.41 0.42 0.39 0.38 0.37 0.33 0.31 0.31 0.31 0.34", "r²SCAN, half a hole": "0.00 0.00 0.00 0.00 0.00 0.02 0.05 0.13 0.25 0.35 0.42 0.49 0.62 0.81 1.06 1.07 1.03 1.11 1.10 1.05 0.89 0.76 0.73 0.73 0.72 0.68 0.65 0.60 0.52 0.47 0.48 0.50 0.48 0.47 0.46 0.43 0.39 0.36 0.34 0.35 0.39", "LAK, whole hole": "0.00 0.00 0.00 0.00 0.00 0.01 0.04 0.13 0.26 0.38 0.49 0.65 0.84 1.05 1.12 0.94 0.83 0.92 0.89 0.72 0.59 0.52 0.51 0.53 0.54 0.52 0.48 0.45 0.43 0.40 0.39 0.40 0.39 0.36 0.36 0.35 0.31 0.30 0.30 0.31 0.34"}, "peaks_in_eV_(and_Mb)": {"r²SCAN, whole hole": "534.9 (1.13), 536.8 (0.97), 543.8 (0.42)", "r²SCAN, half a hole": "535.2 (1.10), 536.7 (1.11), 543.5 (0.50)", "LAK, whole hole": "534.9 (1.13), 536.7 (0.93)"}, "edge_eV": {"r²SCAN, whole hole": 532.06, "r²SCAN, half a hole": 531.99, "LAK, whole hole": 531.96}, "mean_energy_eV": {"r²SCAN, whole hole": 538.61, "r²SCAN, half a hole": 538.96, "LAK, whole hole": 538.55}}, "absorption_with_the_defect": {"cross-section_in_Mb_at_every_0.5_eV_from_528_eV": {"r²SCAN, whole hole": "0.00 0.00 0.00 0.00 0.00 0.00 0.00 0.00 0.00 0.02 0.07 0.16 0.29 0.46 0.71 1.04 1.38 1.59 1.45 1.23 1.07 0.93 0.78 0.62 0.51 0.45 0.48 0.52 0.53 0.51 0.46 0.42 0.42 0.43 0.41 0.37 0.34 0.32 0.36 0.43 0.45", "r²SCAN, half a hole": "0.00 0.00 0.00 0.00 0.00 0.00 0.00 0.00 0.01 0.02 0.04 0.08 0.15 0.23 0.35 0.49 0.73 1.03 1.22 1.39 1.46 1.39 1.27 1.05 0.79 0.65 0.63 0.67 0.71 0.68 0.60 0.54 0.53 0.52 0.49 0.44 0.39 0.38 0.43 0.46 0.49", "LAK, whole hole": "0.00 0.00 0.00 0.00 0.00 0.00 0.00 0.00 0.00 0.02 0.08 0.18 0.32 0.50 0.73 1.04 1.34 1.56 1.51 1.28 1.02 0.84 0.69 0.57 0.48 0.43 0.45 0.50 0.52 0.51 0.47 0.44 0.43 0.44 0.42 0.35 0.31 0.28 0.32 0.40 0.44"}, "peaks_in_eV_(and_Mb)": {"r²SCAN, whole hole": "536.5 (1.59), 541.9 (0.53)", "r²SCAN, half a hole": "537.9 (1.46), 542.0 (0.71)", "LAK, whole hole": "536.6 (1.58), 542.1 (0.52)"}, "edge_eV": {"r²SCAN, whole hole": 533.87, "r²SCAN, half a hole": 534.59, "LAK, whole hole": 533.77}, "mean_energy_eV": {"r²SCAN, whole hole": 539.42, "r²SCAN, half a hole": 540.19, "LAK, whole hole": 539.33}}, "change_from_the_perfect_film_eV": {"edge": {"r²SCAN, whole hole": 1.82, "r²SCAN, half a hole": 2.6, "LAK, whole hole": 1.81}, "mean energy": {"r²SCAN, whole hole": 0.81, "r²SCAN, half a hole": 1.23, "LAK, whole hole": 0.78}}, "run_times": ["r²SCAN ground state, with core levels and field gradients, in VASP, 2 runs (174 to 175 atoms): 881 to 927 s each on 16 vCPUs (AMD EPYC).", "r²SCAN single point with a core hole, and its absorption at that density, in VASP, 2 runs (174 to 175 atoms): 1,701 to 2,333 s each on 16 vCPUs (AMD EPYC, Intel Xeon).", "r²SCAN single point with half a core hole, and its absorption at that density, in VASP, 2 runs (174 to 175 atoms): 2,207 to 2,319 s each on 16 vCPUs (AMD EPYC).", "LAK single point with a core hole, and its absorption at that density, in VASP, 2 runs (174 to 175 atoms): 1,700 to 2,399 s each on 16 vCPUs (Intel Xeon).", "LAK ground state, with core levels and field gradients, in VASP, 2 runs (174 to 175 atoms): 673 to 765 s each on 16 vCPUs (AMD EPYC, Intel Xeon)."]}